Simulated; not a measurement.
{"formula": "YHfCo2Zn", "space_group": "Imm2", "property": "magnetic ordering temperature, exchange couplings and magnons", "method": {"name": "r²SCAN linear response, with a classical Monte Carlo", "program": "The DFT code and UppASD 6.0.2"}, "notes": ["The spins are turned slightly, with all the electrons free to relax, and the energy is mapped on E = −Σ J e·e over pairs of unit vectors, so a positive J favours parallel spins.", "The Curie–Weiss temperature is much rougher than an ordering temperature, and can have the wrong sign where couplings compete.", "A coupling's neighbours are the number of such pairs that an atom of its first site has, on average.", "The values leave out spin–orbit coupling.", "The remaining notes are on the crystal's structure and ground state.", "r²SCAN puts the magnetic metals Cr, Fe and Co too low in energy beside many of their compounds, so one that has been made can seem unstable, most of all where that element is among its competing phases.", "r²SCAN can give a metal moments that are too large, or that the real one lacks, and can choose the wrong order."], "caution": "Some of these results are doubtful; see the notes after them.", "structure": {"cell": {"a": 4.126, "b": 5.275, "c": 7.694}, "sites": [["Y", "2a", 0, 0, 0], ["Hf", "2a", 0, 0, 0.42], ["Co", "4d", 0, 0.2873, 0.7109], ["Zn", "2b", 0, 0.5, 0.2036]], "relaxed_in": "r²SCAN", "starting_structure": "a calculated one from the Open Quantum Materials Database"}, "values": {"neel_temperature_K": 157, "mean_field_temperature_K": 345, "curie_weiss_temperature_K": 250, "model_keeps_the_order": true, "magnon_bandwidth_meV": 407, "fastest_magnon_speed_km_per_s": 26, "mean_spins_by_hirshfeld_partitioning_μB": {"Co": 0.84}, "chief_couplings": [{"pair": "Co–Co", "distance_Å": 2.24, "neighbours": 1, "spins": "parallel", "J_meV": 60.7}, {"pair": "Co–Co", "distance_Å": 3.03, "neighbours": 1, "spins": "parallel", "J_meV": 7.1}, {"pair": "Co–Co", "distance_Å": 4.13, "neighbours": 2, "spins": "parallel", "J_meV": -0.21}, {"pair": "Co–Co", "distance_Å": 4.38, "neighbours": 4, "spins": "opposed", "J_meV": -3.5}, {"pair": "Co–Co", "distance_Å": 4.7, "neighbours": 2, "spins": "parallel", "J_meV": 2.6}, {"pair": "Co–Co", "distance_Å": 5.1, "neighbours": 4, "spins": "opposed", "J_meV": 0.9}, {"pair": "Co–Co", "distance_Å": 5.1, "neighbours": 4, "spins": "opposed", "J_meV": 0.4}, {"pair": "Co–Co", "distance_Å": 5.12, "neighbours": 2, "spins": "parallel", "J_meV": 4.2}]}, "ground_state": {"method": "r²SCAN", "program": "dft", "energy_above_hull_meV_per_atom": 158, "magnetic_order": "antiferromagnetic"}, "notes_on_the_results": {"notes": ["In this calculation it is a metal. The spins of Co are given the atoms' own moments, by Hirshfeld's partitioning, since the DFT code's figure for the moment that turns with each is much smaller, or of the other sign. The magnons depend on that choice, and are rough.", "All of one atom's couplings add up to: Co +89.3 meV. In such a sum each counts as positive where it favours this order. The model fades them out between 12 and 24 Å, and each sum is of the faded ones, though the chief couplings are given whole. In the model, parallel spins lie 12 meV per spin above this order, with the structure held.", "In the model this order is stable against every small turn, so no spiral, canting or other order lies lower.", "Moments this small change their size as they turn, which the model leaves out, so the temperatures may be wrong by a factor of two or more.", "The magnons are from linear spin-wave theory without anisotropy. The long waves' speed in the slowest direction couldn't be settled. The higher magnons would be broadened by the electrons' spin flips. The model holds these small moments at a fixed size, so its magnons may be far off.", "The response is on a k-mesh of 576 points, with a smearing of 0.1 eV.", "A metal's distant couplings converge slowly. In our test on 142 metals of up to 16 atoms, by the force theorem, a k-mesh 1.5 times as fine, with the couplings faded out by 36 Å, changed the mean-field temperature by a median 1%. It changed those stiffnesses and magnon speeds that we would give as values by a median 3%, and one in ten by over 14%, and it reversed the order's stability against small turns in 9 of the metals."]}, "run_times": {"this_property": ["r²SCAN single point (10 atoms, 90 k-points, spin-polarised, light settings): 23 s on 4 vCPUs (Intel Xeon).", "r²SCAN single point with exchange couplings (10 atoms, 576 k-points, spin-polarised): 12 min on 16 vCPUs (Intel Xeon).", "UppASD, classical Heisenberg Monte Carlo temperature scan with the model's ground state and spin waves (4 spins and 2,730 couplings per cell, supercells of some thousands of spins): 5.7 min on 4 vCPUs (AMD EPYC).", "Together these used 3.7 vCPU-hours."]}}